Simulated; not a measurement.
{"series": "Core levels of the products of the adsorption of SiH2I2 on bare silicides and aluminides", "what_changes": "the compound", "about": "These values are gathered from the members' own records, and the series may have further members that aren't given here. A pair of members is compared in the methods that have both. The methods disagree on it if two put it in opposite orders, each by more than any stated margin, and it's otherwise too close to tell if one is within that margin. Signs are counted likewise. A percentage is null where the mean size is within the margin. Agreement between methods doesn't show that they're right.", "quantities": [{"quantity": "Si 2p3/2 binding energy from the Fermi level, in eV", "methods_and_checks": ["Plane-wave PAW DFT in VASP 6.6.1, as the difference of total energies with and without a core hole, corrected on a surface for the hole's periodic images. Each functional takes the same structure, which r²SCAN+rVV10 in our DFT code relaxed, mostly from a learned potential's proposal. Each element's binding energies are tied to one measured line, so the functionals' agreement on their size shows little, and it's their changes between members that test them. The runs have a frozen core, and on our test molecules r²SCAN's 2p shifts of Al, Si, P and S were on average 6 to 7% larger than all-electron PySCF's, by up to 0.6 eV, and some metals' were off by as large a share or more. A small shift whose initial- and final-state parts nearly cancel can be off by a larger one. A member with unlike atoms of an element gives the sort that its note names. Unless the quantity names an element, that atom can be of another element from one member to the next, as the one that binds comes first. Outside metals each face has its own zero, its vacuum level, so a change of binding energy between faces includes that of their potentials, and spectra wouldn't show it as it stands. Members can differ in their site and coverage, and their own records have the known errors."], "members": [{"member": "bare C54-TiSi₂(001)", "note": "2p3/2 of Si in SiH2, bonded to 2 H, and to 2 Si and Ti of the surface; its sort is unchecked against measurements", "r²SCAN": 99.4, "RPBE": 99.45, "PBEsol": 99.52}, {"member": "bare CoSi₂(111), ending in a Si–Co–Si trilayer", "note": "2p3/2 of Si in SiH2, bonded to 2 H, and to Co and 2 Si of the surface; its sort is unchecked against measurements", "r²SCAN": 99.42, "RPBE": 99.49, "PBEsol": 99.55}, {"member": "bare NiSi(010), in the setting Pnma, whose b is the shortest axis", "note": "2p3/2 of Si in SiH2, bonded to 2 H, and to 2 Si of the surface; its sort is unchecked against measurements", "r²SCAN": 99.58, "RPBE": 99.63, "PBEsol": 99.69}, {"member": "bare RuAl(110)", "note": "2p3/2 of Si in SiH, bonded to H, and to 2 Ru of the surface; its sort is unchecked against measurements", "r²SCAN": 99.27, "RPBE": 99.35, "PBEsol": 99.45}], "agreement": {"margin": 0.1, "all methods": {"on_each_member's_sign": {"agree": 4, "disagree": 0}, "on_each_pair's_order": {"agree": 3, "disagree": 0, "too_close_to_tell": 3}}, "RPBE against r²SCAN": {"on_each_member's_sign": {"agree": 4, "disagree": 0}, "on_each_pair's_order": {"agree": 4, "disagree": 0, "too_close_to_tell": 2}, "mean_difference": 0.0625, "mean_absolute_difference_as_percent_of_the_mean_size": 0.1, "mean_absolute_difference_in_changes_between_members_as_percent_of_their_mean_size": 11.6}, "PBEsol against r²SCAN": {"on_each_member's_sign": {"agree": 4, "disagree": 0}, "on_each_pair's_order": {"agree": 3, "disagree": 0, "too_close_to_tell": 3}, "mean_difference": 0.135, "mean_absolute_difference_as_percent_of_the_mean_size": 0.1, "mean_absolute_difference_in_changes_between_members_as_percent_of_their_mean_size": 23.2}}}, {"quantity": "shift from free SiH2I2's Si bonded to 2 H and 2 I, in eV", "methods_and_checks": ["Plane-wave PAW DFT in VASP 6.6.1, as the difference of total energies with and without a core hole, corrected on a surface for the hole's periodic images. Each functional takes the same structure, which r²SCAN+rVV10 in our DFT code relaxed, mostly from a learned potential's proposal. Each element's binding energies are tied to one measured line, so the functionals' agreement on their size shows little, and it's their changes between members that test them. The runs have a frozen core, and on our test molecules r²SCAN's 2p shifts of Al, Si, P and S were on average 6 to 7% larger than all-electron PySCF's, by up to 0.6 eV, and some metals' were off by as large a share or more. A small shift whose initial- and final-state parts nearly cancel can be off by a larger one. A member with unlike atoms of an element gives the sort that its note names. Unless the quantity names an element, that atom can be of another element from one member to the next, as the one that binds comes first. Outside metals each face has its own zero, its vacuum level, so a change of binding energy between faces includes that of their potentials, and spectra wouldn't show it as it stands. Members can differ in their site and coverage, and their own records have the known errors."], "members": [{"member": "bare C54-TiSi₂(001)", "note": "2p3/2 of Si in SiH2, bonded to 2 H, and to 2 Si and Ti of the surface; counted from free SiH2I2's Si bonded to 2 H and 2 I; its sort is unchecked against measurements", "r²SCAN": -4.86, "RPBE": -4.73, "PBEsol": -4.61}, {"member": "bare CoSi₂(111), ending in a Si–Co–Si trilayer", "note": "2p3/2 of Si in SiH2, bonded to 2 H, and to Co and 2 Si of the surface; counted from free SiH2I2's Si bonded to 2 H and 2 I; its sort is unchecked against measurements", "r²SCAN": -3.31, "RPBE": -3.29, "PBEsol": -3.22}, {"member": "bare NiSi(010), in the setting Pnma, whose b is the shortest axis", "note": "2p3/2 of Si in SiH2, bonded to 2 H, and to 2 Si of the surface; counted from free SiH2I2's Si bonded to 2 H and 2 I; its sort is unchecked against measurements", "r²SCAN": -3.72, "RPBE": -3.67, "PBEsol": -3.55}, {"member": "bare RuAl(110)", "note": "2p3/2 of Si in SiH, bonded to H, and to 2 Ru of the surface; counted from free SiH2I2's Si bonded to 2 H and 2 I; its sort is unchecked against measurements", "r²SCAN": -4.01, "RPBE": -3.92, "PBEsol": -3.72}], "agreement": {"margin": 0.1, "all methods": {"on_each_member's_sign": {"agree": 4, "disagree": 0}, "on_each_pair's_order": {"agree": 6, "disagree": 0}}, "RPBE against r²SCAN": {"on_each_member's_sign": {"agree": 4, "disagree": 0}, "on_each_pair's_order": {"agree": 6, "disagree": 0}, "mean_difference": 0.0725, "mean_absolute_difference_as_percent_of_the_mean_size": 1.8, "mean_absolute_difference_in_changes_between_members_as_percent_of_their_mean_size": 7.5}, "PBEsol against r²SCAN": {"on_each_member's_sign": {"agree": 4, "disagree": 0}, "on_each_pair's_order": {"agree": 6, "disagree": 0}, "mean_difference": 0.2, "mean_absolute_difference_as_percent_of_the_mean_size": 5.0, "mean_absolute_difference_in_changes_between_members_as_percent_of_their_mean_size": 13.8}}}, {"quantity": "I 3d5/2 binding energy from the Fermi level, in eV", "methods_and_checks": ["Plane-wave PAW DFT in VASP 6.6.1, as the difference of total energies with and without a core hole, corrected on a surface for the hole's periodic images. Each functional takes the same structure, which r²SCAN+rVV10 in our DFT code relaxed, mostly from a learned potential's proposal. Each element's binding energies are tied to one measured line, so the functionals' agreement on their size shows little, and it's their changes between members that test them. The runs have a frozen core, and on our test molecules r²SCAN's 2p shifts of Al, Si, P and S were on average 6 to 7% larger than all-electron PySCF's, by up to 0.6 eV, and some metals' were off by as large a share or more. A small shift whose initial- and final-state parts nearly cancel can be off by a larger one. A member with unlike atoms of an element gives the sort that its note names. Unless the quantity names an element, that atom can be of another element from one member to the next, as the one that binds comes first. Outside metals each face has its own zero, its vacuum level, so a change of binding energy between faces includes that of their potentials, and spectra wouldn't show it as it stands. Members can differ in their site and coverage, and their own records have the known errors."], "members": [{"member": "bare C54-TiSi₂(001)", "note": "3d5/2 of I, bonded to Ti of the surface; its sort is unchecked against measurements", "r²SCAN": 618.95, "RPBE": 619.03, "PBEsol": 619.04}, {"member": "bare CoSi₂(111), ending in a Si–Co–Si trilayer", "note": "3d5/2 of I, bonded to Co and Si of the surface; its sort is unchecked against measurements", "r²SCAN": 619.39, "RPBE": 619.46, "PBEsol": 619.49}, {"member": "bare NiSi(010), in the setting Pnma, whose b is the shortest axis", "note": "3d5/2 of I, bonded to 2 Ni of the surface; its sort is unchecked against measurements", "r²SCAN": 619.25, "RPBE": 619.33, "PBEsol": 619.35}, {"member": "bare RuAl(110)", "note": "3d5/2 of I, bonded to 2 Ru and Al of the surface; its sort is unchecked against measurements", "r²SCAN": 619.51, "RPBE": 619.59, "PBEsol": 619.62}], "agreement": {"margin": 0.1, "all methods": {"on_each_member's_sign": {"agree": 4, "disagree": 0}, "on_each_pair's_order": {"agree": 6, "disagree": 0}}, "RPBE against r²SCAN": {"on_each_member's_sign": {"agree": 4, "disagree": 0}, "on_each_pair's_order": {"agree": 6, "disagree": 0}, "mean_difference": 0.0775, "mean_absolute_difference_as_percent_of_the_mean_size": 0.0, "mean_absolute_difference_in_changes_between_members_as_percent_of_their_mean_size": 1.6}, "PBEsol against r²SCAN": {"on_each_member's_sign": {"agree": 4, "disagree": 0}, "on_each_pair's_order": {"agree": 6, "disagree": 0}, "mean_difference": 0.1, "mean_absolute_difference_as_percent_of_the_mean_size": 0.0, "mean_absolute_difference_in_changes_between_members_as_percent_of_their_mean_size": 3.3}}}, {"quantity": "shift from free SiH2I2's I bonded to Si, in eV", "methods_and_checks": ["Plane-wave PAW DFT in VASP 6.6.1, as the difference of total energies with and without a core hole, corrected on a surface for the hole's periodic images. Each functional takes the same structure, which r²SCAN+rVV10 in our DFT code relaxed, mostly from a learned potential's proposal. Each element's binding energies are tied to one measured line, so the functionals' agreement on their size shows little, and it's their changes between members that test them. The runs have a frozen core, and on our test molecules r²SCAN's 2p shifts of Al, Si, P and S were on average 6 to 7% larger than all-electron PySCF's, by up to 0.6 eV, and some metals' were off by as large a share or more. A small shift whose initial- and final-state parts nearly cancel can be off by a larger one. A member with unlike atoms of an element gives the sort that its note names. Unless the quantity names an element, that atom can be of another element from one member to the next, as the one that binds comes first. Outside metals each face has its own zero, its vacuum level, so a change of binding energy between faces includes that of their potentials, and spectra wouldn't show it as it stands. Members can differ in their site and coverage, and their own records have the known errors."], "members": [{"member": "bare C54-TiSi₂(001)", "note": "3d5/2 of I, bonded to Ti of the surface; counted from free SiH2I2's I bonded to Si; its sort is unchecked against measurements", "r²SCAN": -3.93, "RPBE": -3.9, "PBEsol": -3.76}, {"member": "bare CoSi₂(111), ending in a Si–Co–Si trilayer", "note": "3d5/2 of I, bonded to Co and Si of the surface; counted from free SiH2I2's I bonded to Si; its sort is unchecked against measurements", "r²SCAN": -1.96, "RPBE": -2.07, "PBEsol": -1.96}, {"member": "bare NiSi(010), in the setting Pnma, whose b is the shortest axis", "note": "3d5/2 of I, bonded to 2 Ni of the surface; counted from free SiH2I2's I bonded to Si; its sort is unchecked against measurements", "r²SCAN": -2.67, "RPBE": -2.72, "PBEsol": -2.57}, {"member": "bare RuAl(110)", "note": "3d5/2 of I, bonded to 2 Ru and Al of the surface; counted from free SiH2I2's I bonded to Si; its sort is unchecked against measurements", "r²SCAN": -2.39, "RPBE": -2.42, "PBEsol": -2.23}], "agreement": {"margin": 0.1, "all methods": {"on_each_member's_sign": {"agree": 4, "disagree": 0}, "on_each_pair's_order": {"agree": 6, "disagree": 0}}, "RPBE against r²SCAN": {"on_each_member's_sign": {"agree": 4, "disagree": 0}, "on_each_pair's_order": {"agree": 6, "disagree": 0}, "mean_difference": -0.04, "mean_absolute_difference_as_percent_of_the_mean_size": 2.0, "mean_absolute_difference_in_changes_between_members_as_percent_of_their_mean_size": 7.1}, "PBEsol against r²SCAN": {"on_each_member's_sign": {"agree": 4, "disagree": 0}, "on_each_pair's_order": {"agree": 6, "disagree": 0}, "mean_difference": 0.108, "mean_absolute_difference_as_percent_of_the_mean_size": 3.9, "mean_absolute_difference_in_changes_between_members_as_percent_of_their_mean_size": 9.2}}}, {"quantity": "shift from the substrate's own line, of a surface atom that the species has changed, in eV", "methods_and_checks": ["Plane-wave PAW DFT in VASP 6.6.1, as the difference of total energies with and without a core hole, corrected on a surface for the hole's periodic images. Each functional takes the same structure, which r²SCAN+rVV10 in our DFT code relaxed, mostly from a learned potential's proposal. Each element's binding energies are tied to one measured line, so the functionals' agreement on their size shows little, and it's their changes between members that test them. The runs have a frozen core, and on our test molecules r²SCAN's 2p shifts of Al, Si, P and S were on average 6 to 7% larger than all-electron PySCF's, by up to 0.6 eV, and some metals' were off by as large a share or more. A small shift whose initial- and final-state parts nearly cancel can be off by a larger one. A member with unlike atoms of an element gives the sort that its note names. Unless the quantity names an element, that atom can be of another element from one member to the next, as the one that binds comes first. Outside metals each face has its own zero, its vacuum level, so a change of binding energy between faces includes that of their potentials, and spectra wouldn't show it as it stands. Members can differ in their site and coverage, and their own records have the known errors."], "members": [{"member": "bare C54-TiSi₂(001)", "note": "2p3/2 of surface Ti bonded to 8 Si, and to I of the species; its sort is unchecked against measurements", "r²SCAN": 0.72, "RPBE": 0.65, "PBEsol": 0.65}, {"member": "bare CoSi₂(111), ending in a Si–Co–Si trilayer", "note": "2p3/2 of surface Co bonded to 7 Si, and to Si of the species; its sort is unchecked against measurements", "r²SCAN": 0.01, "RPBE": 0.0, "PBEsol": 0.0}, {"member": "bare NiSi(010), in the setting Pnma, whose b is the shortest axis", "note": "2p3/2 of surface Ni bonded to 4 Si, and to I of the species; its sort is unchecked against measurements", "r²SCAN": -0.83, "RPBE": -0.8, "PBEsol": -0.8}, {"member": "bare RuAl(110)", "note": "3d5/2 of surface Ru bonded to H, 6 Al and 4 Ru, and to Si of the species; its sort is unchecked against measurements", "r²SCAN": 0.39, "RPBE": 0.37, "PBEsol": 0.34}], "agreement": {"margin": 0.1, "all methods": {"on_each_member's_sign": {"agree": 3, "disagree": 0, "too_close_to_tell": 1}, "on_each_pair's_order": {"agree": 6, "disagree": 0}}, "RPBE against r²SCAN": {"on_each_member's_sign": {"agree": 3, "disagree": 0, "too_close_to_tell": 1}, "on_each_pair's_order": {"agree": 6, "disagree": 0}, "mean_difference": -0.0175, "mean_absolute_difference_as_percent_of_the_mean_size": 6.7, "mean_absolute_difference_in_changes_between_members_as_percent_of_their_mean_size": 6.2}, "PBEsol against r²SCAN": {"on_each_member's_sign": {"agree": 3, "disagree": 0, "too_close_to_tell": 1}, "on_each_pair's_order": {"agree": 6, "disagree": 0}, "mean_difference": -0.025, "mean_absolute_difference_as_percent_of_the_mean_size": 8.2, "mean_absolute_difference_in_changes_between_members_as_percent_of_their_mean_size": 6.8}}}]}